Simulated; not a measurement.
{"formula": "KLiCuBr4", "space_group": "P-1", "property": "relaxed structure and formation energy", "method": {"name": "r²SCAN+rVV10", "program": "dft"}, "notes": ["The hull is built from a list of measured and predicted phases of these elements, in the same method. Most of those were relaxed by a learned potential and then loosely by DFT, which in a few left the potential's cell as it was.", "In our tests the cohesive energies of 22 transition metals missed by 0.4 eV per atom on average, and a compound carries its elements' errors in proportion.", "A label such as Br1 counts that element's sites, in the structure's order.", "The formation energy is relative to bcc K, bcc Li, fcc Cu and solid Br₂.", "Our list of phases has no other structure of this formula, so none was compared.", "Its gap is called direct or indirect in the zone of the magnetic cell, which is twice as large as the crystal's primitive cell and folds its bands.", "Without a U, the gap in r²SCAN+rVV10 of a compound with moments on an open d shell can be several times too narrow.", "r²SCAN+rVV10 can choose the wrong magnetic order, or give one to a crystal that really has none."], "caution": "Some of these results are doubtful; see the notes after them.", "values": {"formation_energy_eV_per_atom": -1.193, "energy_above_hull_meV_per_atom": 51, "cohesive_energy_eV_per_atom": 2.99, "band_gap_eV": 0.81, "gap_is_direct": false, "least_direct_gap_eV": 0.85, "density_g_per_cm3": 3.52, "volume_Å3_per_atom": 28.9, "magnetic_order": "antiferromagnetic", "kind_of_order_is_decided_in_this_method": true, "net_moment_μB_per_formula_unit": 0.0, "dimensions_of_bonding": 3, "is_polar": false, "nearest_neighbours_Å": {"Cu–Br": 2.38, "Li–Br": 2.55, "K–Br": 3.29}, "neighbours": {"K": "8 Br at 3.29 to 3.55 Å", "Li": "5 Br at 2.55 to 2.75 Å [LiBr₅ square pyramid]", "Cu": "4 Br (2 at 2.38, 1 at 2.39 and 1 at 2.42 Å) [CuBr₄, with angles of 95 to 146°]", "Br1, Br2 and Br3": "1 Cu at 2.38 to 2.39 Å, 1 Li at 2.55 to 2.66 Å and 2 K at 3.29 to 3.48 Å", "Br4": "1 Cu at 2.42 Å, 2 Li at 2.71 and 2.75 Å and 2 K at 3.38 and 3.55 Å"}, "shortest_distances_of_other_pairs_Å": {"Li–Cu": 3.38, "K–Cu": 3.71, "Li–Li": 3.92}, "lowest_mixture_of_other_formulas": [{"formula": "KCuBr3", "space_group": "P2_1/c", "share_of_atoms": 0.714, "formation_energy_eV_per_atom": -1.048, "structure_is_by_analogy": true}, {"formula": "LiBr", "space_group": "Fm-3m", "share_of_atoms": 0.286, "formation_energy_eV_per_atom": -1.736, "structure_is_from": "the Materials Project"}], "energy_above_that_mixture_meV_per_atom": 51}, "structure": {"cell": {"a": 6.734, "b": 8.111, "c": 8.396, "alpha": 112.15, "beta": 106.22, "gamma": 90.32}, "sites": [["K", "2i", 0.2292, 0.2226, 0.353], ["Li", "2i", 0.2341, 0.3453, 0.8636], ["Cu", "2i", 0.3127, 0.7122, 0.251], ["Br", "2i", 0.0469, 0.8082, 0.064], ["Br", "2i", 0.0888, 0.6254, 0.3882], ["Br", "2i", 0.4051, 0.0788, 0.7039], ["Br", "2i", 0.4953, 0.5438, 0.7914]], "relaxed_in": "r²SCAN+rVV10", "before_relaxation": {"source": "a calculated one from the Alexandria database", "space_group": "P2_1/m", "cell": {"a": 6.586, "b": 7.602, "c": 8.988, "beta": 104.17}, "sites": [["K", "2e", 0.2301, 0.25, 0.0825], ["Li", "2e", 0.3105, 0.25, 0.6699], ["Cu", "2e", 0.8067, 0.25, 0.6777], ["Br", "2e", 0.5132, 0.25, 0.4639], ["Br", "2e", 0.6327, 0.25, 0.8985], ["Br", "4f", 0.0579, 0.0155, 0.7334]]}}, "notes_on_the_results": {"notes": ["DFT reaches this structure both by itself and after a learned potential has taken the relaxation's first steps. No distortion of lower symmetry was looked for, except any that an order of spins or orbitals brings, so the crystal may be unstable against one.", "The crystal's relaxation began in space group P2_1/m with 14 atoms in the primitive cell, and didn't keep that symmetry.", "Through its 5 Br, Li shares edges with 1 Li and 2 Cu, and a corner with 1 Cu. Through its 4 Br, Cu shares edges with 2 Li, and a corner with 1 Li. That count leaves out K.", "The pattern of the opposed spins is in doubt, since the order that was lowest in rougher runs seems to lack a change of structure by which the ground state gained."], "on_the_method": {"known_error": "On compounds with a large volume per atom in our tests, it missed measured formation enthalpies by 0.06 eV per atom and volumes by 1.7% on average. Its competing phases and elements may have used any of our builds. Put on one zero, their energies agreed within 0.13 meV per atom in nine of ten, but about one magnetic run in fifty ended in another state."}}, "run_times": {"relaxation_and_ground_state": ["The learned potential PET-MAD, first guess at the structure, which DFT may not use (14 atoms): 17 s on 4 vCPUs (AMD EPYC).", "r²SCAN+rVV10 single point, 3 runs (14 atoms): from 20 s (48 k-points, light settings) to 25 s (24 k-points, spin-polarised) on 4 vCPUs (Intel Xeon), summing to 68 s.", "r²SCAN+rVV10 single point, 40 runs (spin-polarised): from 5 s (14 atoms, 48 k-points, light settings) to 1.8 min (28 atoms, 63 k-points) on 16 vCPUs, summing to 14 min.", "r²SCAN+rVV10 relaxation, 8 runs (spin-polarised): from 8 s (28 atoms, 24 k-points, 2 steps) to 2.8 min (28 atoms, 63 k-points, 22 steps) on 16 vCPUs, summing to 6.1 min.", "r²SCAN+rVV10 single point with band energies, 2 runs (28 atoms, 63 k-points, spin-polarised): 34 s (bands at 45 k-points) and 2.2 min (bands at 108 k-points) on 16 vCPUs.", "Together these used 6.3 vCPU-hours."]}}